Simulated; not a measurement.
{"formula": "LiCa3RuO6", "space_group": "R-3c", "property": "lattice thermal conductivity", "of": {"temperature_K": 300}, "method": {"name": "the phonons' Boltzmann equation with three-phonon, four-phonon and isotope scattering but none by spins, and wave-like tunnelling between branches, on forces from r²SCAN", "program": "The DFT code, phono3py 4.13 and FourPhonon 1.3, with our own scripts for the force constants", "known_error": "In our test of r²SCAN near 300 K on 7 crystals with such strongly damped phonons, it was typically a factor of 1.4 from the measured value, and mostly too low. None of those was a metal or a magnet, or held hydrogen."}, "notes": ["The crystal is taken as perfectly ordered, and any mixing of its elements on one kind of site, as in a solid solution, would usually lower the conductivity, and greatly if their masses differ widely.", "The conductivity is a mean over directions, for the perfect lattice as it is at 0 K, whether or not that survives to this temperature.", "The force constants were fitted to the forces in 64 randomly displaced supercells, with Born charges found by perturbation theory with PBEsol+U, on the crystal as relaxed in that, with a U of 3.5 eV on Ru.", "The forces are those of the antiferromagnetic state that was calculated, at 0 K. Heat that the spins carry is left out, and so is their scattering of phonons. That scattering would lower the lattice's part, above all where the spins are disordered. In our test at 300 K, MnF₂, MnO and MnTe, and NiO and Fe₂O₃ with a U, came out at 0.7 to 1.4 times their measured conductivities, but Cr₂O₃ at 3.4 times.", "The strongest bonds set the cubic forces' share, which says little of a loosely held atom.", "The carriers' medians are weighted by the heat that each mode carries, and that of the free path needn't be the product of the other two. These medians follow whichever modes still carry the heat, so more scattering can raise them.", "Branches are counted from the lowest at each wavevector.", "The phonons' mesh has 375 wavevectors, and a listed mode's share of the heat is that of all its equivalent wavevectors together. The modes nearest Γ also stand for the longer waves that the mesh misses, so their shares, and those of the lowest frequencies, depend on the mesh.", "Tunnelling between branches is in the conductivity, and is left out of the shares of the heat and of the medians.", "The heat capacity and the diffusivity too are the vibrations' alone.", "Wavevectors q are in the reciprocal axes of the conventional cell.", "The remaining notes are on the crystal's structure and ground state.", "r²SCAN can choose the wrong magnetic order, or give one to a crystal that really has none."], "caution": "Some of these results are doubtful; see the notes after them.", "structure": {"cell": {"a": 9.213, "c": 10.705}, "sites": [["Li", "6a", 0, 0, 0.25], ["Ca", "18e", 0.3567, 0, 0.25], ["Ru", "6b", 0, 0, 0], ["O", "36f", 0.0281, 0.1842, 0.3939]], "relaxed_in": "r²SCAN", "starting_structure": "a calculated one from the Materials Project"}, "values": {"conductivity_W_per_m_K": 3.3, "conductivity_by_axis_W_per_m_K": {"a": 3.0, "b": 3.0, "c": 3.9}, "isotopically_pure_conductivity_W_per_m_K": 3.3, "conductivity_in_100_nm_grains_W_per_m_K": 2.7, "conductivity_by_axis_within_one_100_nm_grain_W_per_m_K": {"a": 2.5, "b": 2.5, "c": 3.2}, "frequency_below_which_heat_is_carried_in_100_nm_grains_cm-1": {"50%": 84, "90%": 263}, "percent_of_heat_by_the_lowest_three_branches_in_100_nm_grains": 70, "lattice_thermal_diffusivity_mm2_per_s": 1.2, "isochoric_heat_capacity_MJ_per_m3_K": 2.79, "heat_carriers": {"median_free_path_nm": 18, "median_speed_km_per_s": 3.7, "median_lifetime_ps": 4.3, "percent_of_heat_capacity_that_carries_half_the_heat": 0.63}, "frequency_below_which_heat_is_carried_cm-1": {"50%": 70, "90%": 214}, "percent_of_heat_by_frequency_cm-1": {"0 to 50": 25, "50 to 100": 42, "100 to 150": 17, "150 to 200": 4, "200 to 250": 3, "250 to 300": 2, "300 to 350": 1, "350 to 400": 1, "over 400": 4}, "percent_of_heat_by_branch": {"1": 20, "2": 27, "3": 29, "4": 3, "5": 2, "6": 2, "7 to 66": 16}, "modes_that_carry_the_most_heat": [{"branch": 3, "at": "q = (1/5, 0, 0)", "equivalent_wavevectors": 6, "frequency_cm-1": 57, "speed_km_per_s": 6.6, "lifetime_ps": 9.1, "percent_of_heat": 7.4}, {"branch": 3, "at": "q = (0, 0, 1/5)", "equivalent_wavevectors": 2, "frequency_cm-1": 45, "speed_km_per_s": 7.1, "lifetime_ps": 16, "percent_of_heat": 3.7}, {"branch": 2, "at": "q = (1/5, 0, 0)", "equivalent_wavevectors": 6, "frequency_cm-1": 32, "speed_km_per_s": 3.7, "lifetime_ps": 14, "percent_of_heat": 3.5}, {"branch": 3, "at": "q = (0, 1/5, 1/5)", "equivalent_wavevectors": 6, "frequency_cm-1": 70, "speed_km_per_s": 6.4, "lifetime_ps": 5.7, "percent_of_heat": 3.5}, {"branch": 2, "at": "q = (1/5, 0, 1/5)", "equivalent_wavevectors": 6, "frequency_cm-1": 44, "speed_km_per_s": 4.1, "lifetime_ps": 14, "percent_of_heat": 3.4}, {"branch": 1, "at": "q = (1/5, 0, 0)", "equivalent_wavevectors": 6, "frequency_cm-1": 31, "speed_km_per_s": 3.6, "lifetime_ps": 13, "percent_of_heat": 3.3}, {"branch": 2, "at": "q = (0, 1/5, 1/5)", "equivalent_wavevectors": 6, "frequency_cm-1": 43, "speed_km_per_s": 4.1, "lifetime_ps": 13, "percent_of_heat": 3.2}, {"branch": 3, "at": "q = (1/5, 0, 1/5)", "equivalent_wavevectors": 6, "frequency_cm-1": 70, "speed_km_per_s": 6.2, "lifetime_ps": 4.9, "percent_of_heat": 2.8}], "heat_capacity_weighted_anharmonic_linewidth_percent_of_frequency": 4.3, "cubic_forces_at_classical_thermal_displacements_percent_of_harmonic": 16, "four_phonon_percent_of_heat_carrying_phonons_scattering": 14, "tunnelling_percent_of_conductivity": 19}, "ground_state": {"method": "r²SCAN", "program": "dft", "energy_above_hull_meV_per_atom": 0, "magnetic_order": "antiferromagnetic"}, "notes_on_the_results": {"notes": ["The conductivity would be 14% higher without four-phonon scattering, and unchanged in the relaxation-time approximation.", "Our own correction for the longest sound waves, which phono3py's mesh samples poorly, gives 13% of the conductivity.", "The grains' walls are taken to scatter every phonon. The conductivity in grains includes 0.63 W/(m K) of tunnelling, which was calculated again with the walls' scattering added to the modes' widths. The values by axis within one grain include tunnelling.", "Tunnelling isn't calculated again for the mean values without four-phonon scattering and with one isotope of each element, but is held at 0.63 W/(m K).", "By the fitted force constants, the lowest optical mode at Γ is 145 cm⁻¹, with 67% of its kinetic energy on Ca, 16% on Ru and 15% on O; and the lowest mode of the waves that double the cell, at q = (0, 1/2, 1), is 87 cm⁻¹, with 70% of its kinetic energy on O and 30% on Ca. A mode can be low because its atoms are heavy, so these shares needn't show which atom is held most loosely.", "At 300 K its phonons are strongly damped. Heat then also shifts their frequencies, which is left out, and can change the value by a third or more.", "A separate calculation of its harmonic spectrum, by frozen waves, found no imaginary mode at its own wavevectors.", "The remaining notes are on the crystal's structure and ground state.", "Without a U, the gap in r²SCAN of a compound with moments on an open d shell can be several times too narrow.", "The ground state leaves out spin–orbit coupling, which is strong on Ru, and can change or remove the moments, and with them the order and any gap."]}, "run_times": {"this_property": ["Drawing of randomly displaced supercells: 3 s on 4 vCPUs (AMD EPYC).", "r²SCAN single point, 68 runs (spin-polarised): from 16 s (88 atoms, 4 k-points) to 74 s (110 atoms, 12 k-points) on 16 vCPUs (AMD EPYC), summing to 39 min.", "PBEsol+U single point (22 atoms, 54 k-points, spin-polarised): 19 s on 4 vCPUs (AMD EPYC).", "PBEsol+U single point (22 atoms, 175 k-points, spin-polarised): 12 s on 16 vCPUs (AMD EPYC).", "PBEsol+U relaxation (22 atoms, 54 k-points, spin-polarised, 6 steps): 10 s on 16 vCPUs (AMD EPYC).", "PBEsol+U single point with band energies, 2 runs (22 atoms, 175 k-points, spin-polarised): 12 s (bands at 10 k-points) and 16 s (bands at 47 k-points) on 16 vCPUs (AMD EPYC).", "PBEsol+U DFPT permittivity and Born charges with their ground state (22 atoms, 54 k-points, further k-points of its own for the field's response, spin-polarised): 42 s on 16 vCPUs (AMD EPYC).", "phono3py and FourPhonon, phonon Boltzmann transport with three-phonon scattering and randomly sampled four-phonon processes, after a fit of force constants to given forces (22 atoms, 375 three-phonon q-points): 6.9 min on 16 vCPUs (AMD EPYC).", "Together these used 13 vCPU-hours."]}}